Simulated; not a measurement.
{"step": "CHNH2* → CHNH* + H*", "face": "IrAl(110)", "about": "Part of a network of reactions for the thermal atomic layer deposition of IrAl on itself. The slab was cut from the crystal at rev-vdW-DF2's lattice (a = 3.006 Å), and is 6.5 Å thick, with its lowest 50% of atoms held and Al and Ir outermost. In rev-vdW-DF2 it had the lowest surface energy, by only 1 to 3%, of 8 endings of 5 low-index faces that aren't polar, each in its smallest cell, at chemical potentials midway between those of the film's equilibria with its two neighbouring solids. In rev-vdW-DF2's tests of this slab with Cl, CO and an adatom, a finer k-mesh than the energies' moved an energy of adsorption by up to 0.04 eV (2.2%), a wider cell (where the site was the same) by 0.02 eV (1.0%), and more held layers by 0.08 eV (4.1%), where the percentages are of those energies' mean size.", "method": "Plane-wave PAW DFT in our DFT code. rev-vdW-DF2 made the structures and vibrations, from starts that learned potentials proposed, and r²SCAN+rVV10, optB88-vdW and RPBE are single points on those structures. optB88-vdW is close kin to rev-vdW-DF2, so their agreement shows little, and RPBE has no dispersion, so it binds large fragments too weakly. A star marks what is adsorbed. Each fragment is alone in its cell on a clean face, where a film that grows is crowded and rough. Energies are electronic, with no zero-point energy unless they say so. The slab is Al32Ir32, with its lowest 32 atoms held, in a cell of 1.02 nm² by 22.5 Å, with a dipole correction. Its k-mesh is 2×2 shifted for structures and 3×3 for energies, which are extrapolated from a Gaussian smearing of 0.2 eV. Each energy had a search for lower electronic states. rev-vdW-DF2's also tested for a magnet, and the other methods have spin only where it found one. Wavenumbers are with the slab held still, so by the reduced mass the stretch of a bond to one of its atoms is too low, by up to about half where that atom is much the lighter. Reactants and products are each at their lowest found, and apart, from runs that aren't among those timed here. Atoms count as bonded within 1.22 times the sum of their covalent radii plus 0.1 Å, and hollows of different stacking aren't told apart.", "search": "The learned potential PET-MAD began 18 scans and 40 guesses with the bonds half made, and refined the lowest, which it also tried at 24 other places. Another learned potential climbed from 32 copies of the lowest tops. DFT tried 4 of the lowest paths, and a lower one may exist. Moves between sites and conformers are taken to be faster than the step. One calculator jumped between all these structures, which is the likely cause of any warning on its trajectory's energy.", "known_errors": ["Against 15 barriers of small molecules on Ru, Rh, Ir and NiAl, derived from measurements (three are those of functionals that match molecular beams, one of them RPBE), the mean absolute error was 0.41 eV (46% of the mean size) in rev-vdW-DF2, 0.50 (55%) in r²SCAN+rVV10, 0.35 (39%) in optB88-vdW and 0.16 (18%) in RPBE. On average rev-vdW-DF2 put the 7 from the gas 0.56 eV (77%) too low, the 5 splittings on the surface 0.29 eV (31%) too low and the 3 recombinations 0.28 eV (22%) too high. In rev-vdW-DF2, 29 differences between them of over 0.2 eV (0.87 on average) were 58% off, and 86% had the right sign. So rev-vdW-DF2 missed our pass mark (0.2 eV and 25%, with differences under 50% off and 85% right in sign). RPBE met it. Trends between faces are barely tested. No measured case had a halogen, a precursor or a large ligand, or was on Mo or a silicide.", "A random 162 steps were searched again on PET-MAD alone, about three times as hard and from another seed. In rev-vdW-DF2 its top was over 0.1 eV lower (about 14% of a typical barrier) in 24, and that much higher in 11. Only 10 of the lower ones were converged saddles that lead to the products, and those were at most 0.5 eV lower.", "As a test of the program alone, VASP made r²SCAN+rVV10 single points on the same structures for 1099 steps of smaller fragments without spin. Its barriers differed from our DFT code's by a mean 0.004 eV (0.6% of their mean size), and by at most 0.03."], "outcome": "The top is a saddle that was converged on DFT's forces, with a negative curvature along its mode. DFT relaxations from its two sides gave the structures before and after it. Those could stop at 0.05 eV/Å, so either may be a shelf and no true minimum.", "top_above_the_reactants_eV": {"rev-vdW-DF2": 0.91, "r²SCAN+rVV10": 0.97, "optB88-vdW": 0.94, "RPBE": 1.05, "range": "0.14 eV, 14% of their mean size (0.06 eV without RPBE)"}, "reaction_energy_eV": {"rev-vdW-DF2": -0.24, "r²SCAN+rVV10": -0.34, "optB88-vdW": -0.18, "RPBE": 0.02, "range": "0.36 eV, 185% of their mean size (0.16 eV without RPBE)", "signs": "too near zero to tell"}, "rates": {"about": "By transition-state theory, at kT/h over the highest in free energy of the top and the two sides, with no tunnelling, diffusion or count of equivalent paths. Where two fragments meet, a constant is per site, and is to be multiplied by both coverages. The adsorbate's atoms vibrate harmonically on a rigid slab, with imaginary modes and those under 50 cm⁻¹ raised to that, which understates the entropy of what is loosely bound.", "°C": [200, 300, 400], "forward": {"rev-vdW-DF2_zero_point_change_to_the_top_eV": -0.2, "rev-vdW-DF2_prefactor_over_the_top_at_300_°C_per_s": "1.8e+12", "log10_rate_constant_per_s": {"rev-vdW-DF2": [4.7, 6.1, 7.0], "r²SCAN+rVV10": [4.1, 5.5, 6.6], "optB88-vdW": [4.3, 5.7, 6.8], "RPBE": [3.2, 4.8, 5.9], "range": [1.5, 1.3, 1.1], "range_without_RPBE": [0.6, 0.6, 0.4]}}, "backward": {"rev-vdW-DF2_zero_point_change_to_the_top_eV": -0.05, "rev-vdW-DF2_prefactor_over_the_top_at_300_°C_per_s": "4.7e+12", "log10_rate_constant_per_s": {"rev-vdW-DF2": [1.0, 3.0, 4.5], "r²SCAN+rVV10": [-0.7, 1.6, 3.3], "optB88-vdW": [1.2, 3.2, 4.6], "RPBE": [2.2, 4.0, 5.3], "range": [2.9, 2.4, 2.0], "range_without_RPBE": [1.9, 1.6, 1.3]}}}, "in_rev-vdW-DF2": {"apart": {"CHNH2*": "C to 1 Ir", "CHNH*": "C to 2 Ir; N to 1 Al and 1 Ir", "H*": "H to 1 Ir"}, "along_the_path": {"before": {"eV_against_the_top_on_the_structures_mesh": -0.91, "parting_N3–H4_Å": 1.03, "bonded": "C to 1 Ir"}, "top": {"eV_against_the_top_on_the_structures_mesh": 0.0, "parting_N3–H4_Å": 1.32, "bonded": "C to 1 Ir; N to 1 Al; H to 1 Ir"}, "after": {"eV_against_the_top_on_the_structures_mesh": -1.14, "parting_N3–H4_Å": 2.72, "bonded": "C to 1 Ir; N to 1 Al; H to 1 Ir"}}, "at_the_top": {"bonds_to_the_slab_Å": {"C1–Ir(s)": [1.97], "N3–Al(s)": [2.14], "H4–Ir(s)": [1.89]}, "own_bonds_Å": {"C1–H2": 1.1, "C1–N3": 1.36, "N3–H4": 1.32, "N3–H5": 1.03}, "bader_charge_e": -0.32, "bader_charges_e": {"C1": 0.28, "H2": 0.05, "N3": -1.25, "H4": 0.22, "H5": 0.37}, "work_function_eV": {"clean": 5.22, "with_it": 4.46}, "d_band_centre_of_the_bonded_atoms_when_clean_eV": -1.69, "largest_move_of_a_slab_atom_Å": 0.15, "wavenumbers_cm-1": "1367i 157 219 281 398 598 682 850 901 1070 1163 1280 1322 2974 3323", "structure_Å": "C1 0.00 0.00 1.74; H2 0.31 0.66 2.57; N3 -0.07 -1.32 2.04; H4 -1.12 -1.83 1.41; H5 0.12 -1.63 3.00; Ir(s) -0.36 0.58 -0.10; Al(s) 0.60 -1.96 0.11; Ir(s) -2.08 -1.93 -0.21"}}, "run_times": ["a search for a fragment's poses with the learned potential PET-MAD (69 atoms): 92 s on 16 vCPUs (AMD EPYC).", "a search for a step's saddles with the learned potential PET-MAD (69 atoms): 833 s on 16 vCPUs (Intel Xeon).", "rev-vdW-DF2 search for a saddle and its ends in our DFT code, with the learned potential PET-MAD choosing the steps, 2 runs (69 atoms): 250 to 442 s each on 16 vCPUs (AMD EPYC).", "rev-vdW-DF2 relaxation of a slab in our DFT code (64 atoms): 18 s on 16 vCPUs (AMD EPYC).", "rev-vdW-DF2 single point on a slab in our DFT code, with a search for lower electronic states, 3 runs (64 to 69 atoms): 18 to 195 s each on 16 vCPUs (AMD EPYC).", "r²SCAN+rVV10 single point on a slab in our DFT code, with a search for lower electronic states, 2 runs (64 to 69 atoms): 67 to 94 s each on 16 vCPUs (AMD EPYC).", "optB88-vdW single point on a slab in our DFT code, with a search for lower electronic states, 2 runs (64 to 69 atoms): 24 to 40 s each on 16 vCPUs (AMD EPYC).", "RPBE single point on a slab in our DFT code, with a search for lower electronic states, 2 runs (64 to 69 atoms): 18 to 62 s each on 16 vCPUs (AMD EPYC, Intel Xeon).", "searches for saddles and their ends with a learned potential, and not DFT (69 atoms): 6 s on one shared H100.", "rev-vdW-DF2 force constants of an adsorbate by finite differences in our DFT code (69 atoms): 440 s on 16 vCPUs (AMD EPYC)."]}